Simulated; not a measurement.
{"formula": "K2NaCaCl5", "space_group": "Cmc2_1", "property": "Bader charges", "method": {"name": "r²SCAN+rVV10, with Bader's analysis of the density", "program": "our DFT code", "known_error": "In our tests on over 100 crystals, our DFT code's and VASP's mean charges of an element differed by 0.01 e in the median, and by about 0.3 e at most, in perchlorates, where our DFT code's match a calculation with all the electrons."}, "notes": ["A Bader charge is not an oxidation state: in a salt it's usually smaller, and in an alloy it also counts how the atoms share the space.", "Our own script averages the atoms' charges, and gives any maximum of the density on a bond between two like atoms of a non-metal or metalloid to those atoms.", "The remaining notes are on the crystal's structure and ground state.", "The gap of a halide in r²SCAN+rVV10 is typically 25 to 35% too narrow, by our tests."], "caution": "The crystal's structure or ground state is in some doubt; see the notes after the results.", "structure": {"cell": {"a": 4.169, "b": 17.522, "c": 13.444}, "sites": [["K", "4a", 0, 0.0945, 0], ["K", "4a", 0, 0.1333, 0.3762], ["Na", "4a", 0, 0.4694, 0.2165], ["Ca", "4a", 0, 0.218, 0.6543], ["Cl", "4a", 0, 0.0682, 0.6113], ["Cl", "4a", 0, 0.2705, 0.017], ["Cl", "4a", 0, 0.3051, 0.2858], ["Cl", "4a", 0, 0.371, 0.6787], ["Cl", "4a", 0, 0.4948, 0.9018]], "relaxed_in": "r²SCAN+rVV10", "starting_structure": "a calculated one from the Alexandria database"}, "values": {"mean_charges_e": {"K": 0.86, "Na": 0.87, "Ca": 1.6, "Cl": -0.84}, "mean_basin_volumes_Å3": {"K": 21.3, "Na": 9.4, "Ca": 13.2, "Cl": 35.8}}, "ground_state": {"method": "r²SCAN+rVV10", "program": "our DFT code", "energy_above_hull_meV_per_atom": 36, "magnetic_order": "none"}, "notes_on_the_results": {"notes": ["The remaining notes are on the crystal's structure and ground state.", "The crystal's relaxation moved far from the starting structure."]}, "run_times": {"this_property": ["Our DFT code, r²SCAN+rVV10 single point with Bader charges (18 atoms, 96 k-points): 40 s on 16 vCPUs (Intel Xeon)."]}}